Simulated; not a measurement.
{"formula": "MnCu14Ge", "space_group": "Amm2", "property": "relaxed structure and formation energy", "method": {"name": "r²SCAN", "program": "dft", "known_error": "On magnetic metals in our tests, it missed measured formation enthalpies by 0.08 eV per atom and volumes by 2% on average. Its competing phases and elements may have used any of our builds. Put on one zero, their energies agreed within 0.13 meV per atom in nine of ten, but about one magnetic run in fifty ended in another state."}, "notes": ["A learned potential took the relaxation's first steps, and DFT finished it. No distortion of lower symmetry was looked for, except any that an order of spins or orbitals brings, so the crystal may be unstable against one.", "The hull is built from a list of measured and predicted phases of these elements, in the same method. Most of those were relaxed by a learned potential and then loosely by DFT, which in a few left the potential's cell as it was.", "In our tests the cohesive energies of 22 transition metals missed by 0.4 eV per atom on average, and a compound carries its elements' errors in proportion.", "The states at the Fermi level are averaged over about 0.1 eV.", "A label such as Cu1 counts that element's sites, in the structure's order.", "The formation energy is relative to antiferromagnetic δ-Mn (lower in r²SCAN than its usual form), fcc Cu and diamond Ge.", "Our list of phases has no other structure of this formula, so none was compared.", "r²SCAN can give a metal moments that are too large, or that the real one lacks, and can choose the wrong order."], "structure": {"cell": {"a": 8.356, "b": 5.092, "c": 8.918}, "sites": [["Mn", "2a", 0, 0, 0], ["Cu", "2b", 0.5, 0, 0.1735], ["Cu", "2b", 0.5, 0, 0.6717], ["Cu", "4c", 0.2503, 0, 0.3365], ["Cu", "4c", 0.2561, 0, 0.8363], ["Cu", "4d", 0, 0.2492, 0.7507], ["Cu", "4e", 0.5, 0.2484, 0.4222], ["Cu", "8f", 0.2559, 0.2484, 0.0884], ["Ge", "2a", 0, 0, 0.5035]], "relaxed_in": "r²SCAN", "before_relaxation": {"source": "a calculated one from the Alexandria database", "space_group": "Amm2", "cell": {"a": 8.417, "b": 5.144, "c": 9.058}, "sites": [["Mn", "2a", 0, 0, 0], ["Cu", "2b", 0.5, 0, 0.1757], ["Cu", "2b", 0.5, 0, 0.6737], ["Cu", "4c", 0.2504, 0, 0.3377], ["Cu", "4c", 0.2545, 0, 0.8381], ["Cu", "4d", 0, 0.249, 0.7514], ["Cu", "4e", 0.5, 0.2483, 0.4241], ["Cu", "8f", 0.2549, 0.2475, 0.0895], ["Ge", "2a", 0, 0, 0.5045]]}}, "values": {"formation_energy_eV_per_atom": 0.007, "energy_above_hull_meV_per_atom": 29, "cohesive_energy_eV_per_atom": 3.85, "band_gap_eV": 0.0, "states_at_fermi_level_per_eV_per_atom": 0.32, "unenhanced_sommerfeld_coefficient_mJ_per_K2_per_mol_of_atoms": 0.76, "density_g_per_cm3": 8.9, "volume_Å3_per_atom": 11.86, "magnetic_order": "antiferromagnetic", "kind_of_order_is_decided_in_this_method": true, "net_moment_μB_per_formula_unit": 0.0, "dimensions_of_bonding": 3, "is_polar": true, "nearest_neighbours_Å": {"Cu–Cu": 2.51, "Cu–Ge": 2.54, "Mn–Ge": 2.55}, "neighbours": {"Mn": "2 Ge at 2.55 Å and 10 Cu at 2.56 to 2.61 Å [anticuboctahedron]", "Cu1, Cu2 and Cu6": "12 Cu at 2.51 to 2.58 Å [anticuboctahedron]", "Cu3": "11 Cu at 2.54 to 2.59 Å and 1 Ge at 2.57 Å [cuboctahedron]", "Cu4": "11 Cu at 2.51 to 2.60 Å and 1 Mn at 2.59 Å [cuboctahedron]", "Cu5": "8 Cu at 2.54 to 2.60 Å, 2 Ge at 2.54 and 2.59 Å and 2 Mn at 2.56 and 2.57 Å [anticuboctahedron]", "Cu7": "10 Cu at 2.52 to 2.59 Å, 1 Ge at 2.61 Å and 1 Mn at 2.61 Å [cuboctahedron]", "Ge": "10 Cu at 2.54 to 2.61 Å and 2 Mn at 2.55 Å [anticuboctahedron]"}, "lowest_mixture_of_other_formulas": [{"formula": "Cu", "share_of_atoms": 0.812}, {"formula": "MnCuGe", "space_group": "P4/nmm", "share_of_atoms": 0.188, "formation_energy_eV_per_atom": -0.119, "structure_is_from": "our own calculations"}], "energy_above_that_mixture_meV_per_atom": 29}, "notes_on_the_results": {"notes": ["The relaxed crystal is itself among the listed phases, one from Alexandria."]}, "run_times": {"relaxation_and_ground_state": ["The learned potential PET-OMat, first guess at the structure, which DFT may not use (16 atoms): 12 s on 4 vCPUs (Intel Xeon).", "r²SCAN single point (16 atoms, 48 k-points, spin-polarised): 51 s on 4 vCPUs (Intel Xeon).", "r²SCAN single point, 8 runs (spin-polarised): from 34 s (32 atoms, 128 k-points, light settings) to 5.7 min (32 atoms, 384 k-points) on 16 vCPUs, summing to 19 min.", "r²SCAN relaxation, 4 runs (spin-polarised): from 70 s (32 atoms, 120 k-points, 5 steps) to 6.8 min (32 atoms, 384 k-points, 4 steps) on 16 vCPUs, summing to 11 min.", "r²SCAN single point with band energies (32 atoms, 384 k-points, bands at 136 k-points, spin-polarised): 6.4 min on 16 vCPUs (Intel Xeon).", "Together these used 9.7 vCPU-hours."]}}